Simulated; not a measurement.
{"series": "3.37 guests per nm² at the asymmetric 22° boundary (10 -9 -1 7)/(5 -11 6 7) of Ru (hcp)", "what_changes": "the guest", "about": "These values are gathered from the members' own records, and the series may have further members that aren't given here. A pair of members is compared in the methods that have both. The methods disagree on it if two put it in opposite orders, each by more than any stated margin, and it's otherwise too close to tell if one is within that margin. Signs are counted likewise. A percentage is null where the mean size is within the margin. Agreement between methods doesn't show that they're right.", "quantities": [{"quantity": "the added specific resistance at 300 K, in fΩ m²", "methods_and_checks": ["Plane-wave DFT, of one flat boundary in a small repeat, which r²SCAN relaxed from learned potentials' proposals. Clean, it has about 0.66 fΩ m² in r²SCAN. A resistance is from the Landauer transmission, and leaves out the perfect crystals' ballistic one. We found no usable measurement of what a known amount of an impurity adds to a boundary's resistance. On elemental metals' clean boundaries this method missed its lab check, as in earlier studies, since real polycrystals resisted up to several times as much. These energies haven't been compared with measurements."], "members": [{"member": "C", "r²SCAN": -0.011, "PBEsol": -0.011, "LAK": -0.013}, {"member": "O", "note": "Fewer than two of the independent searches ended on a form that r²SCAN puts within 0.03 J/m² of this one, so a lower one may well exist.", "r²SCAN": 0.136, "PBEsol": 0.128, "LAK": 0.144}], "agreement": {"margin": 0.01, "all methods": {"on_each_member's_sign": {"agree": 2, "disagree": 0}, "on_each_pair's_order": {"agree": 1, "disagree": 0}}, "PBEsol against r²SCAN": {"on_each_member's_sign": {"agree": 2, "disagree": 0}, "on_each_pair's_order": {"agree": 1, "disagree": 0}, "mean_difference": -0.004, "mean_absolute_difference_as_percent_of_the_mean_size": 5.4, "mean_absolute_difference_in_changes_between_members_as_percent_of_their_mean_size": 5.4}, "LAK against r²SCAN": {"on_each_member's_sign": {"agree": 2, "disagree": 0}, "on_each_pair's_order": {"agree": 1, "disagree": 0}, "mean_difference": 0.003, "mean_absolute_difference_as_percent_of_the_mean_size": 6.8, "mean_absolute_difference_in_changes_between_members_as_percent_of_their_mean_size": 6.8}}}, {"quantity": "the segregation energy from the bulk, in eV for each guest, which favours the boundary if negative", "methods_and_checks": ["Plane-wave DFT, of one flat boundary in a small repeat, which r²SCAN relaxed from learned potentials' proposals. Clean, it has about 0.66 fΩ m² in r²SCAN. A resistance is from the Landauer transmission, and leaves out the perfect crystals' ballistic one. We found no usable measurement of what a known amount of an impurity adds to a boundary's resistance. On elemental metals' clean boundaries this method missed its lab check, as in earlier studies, since real polycrystals resisted up to several times as much. These energies haven't been compared with measurements."], "members": [{"member": "C", "r²SCAN": -1.61, "PBEsol": -1.67, "RPBE": -1.4}, {"member": "O", "note": "Fewer than two of the independent searches ended on a form that r²SCAN puts within 0.03 J/m² of this one, so a lower one may well exist.", "r²SCAN": -2.49, "PBEsol": -2.55, "RPBE": -2.36}], "agreement": {"margin": 0.1, "all methods": {"on_each_member's_sign": {"agree": 2, "disagree": 0}, "on_each_pair's_order": {"agree": 1, "disagree": 0}}, "PBEsol against r²SCAN": {"on_each_member's_sign": {"agree": 2, "disagree": 0}, "on_each_pair's_order": {"agree": 1, "disagree": 0}, "mean_difference": -0.06, "mean_absolute_difference_as_percent_of_the_mean_size": 2.9, "mean_absolute_difference_in_changes_between_members_as_percent_of_their_mean_size": 0.0}, "RPBE against r²SCAN": {"on_each_member's_sign": {"agree": 2, "disagree": 0}, "on_each_pair's_order": {"agree": 1, "disagree": 0}, "mean_difference": 0.17, "mean_absolute_difference_as_percent_of_the_mean_size": 8.3, "mean_absolute_difference_in_changes_between_members_as_percent_of_their_mean_size": 9.1}}}]}